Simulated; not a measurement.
{"material": "amorphous SiO₂/largely crystalline HfO₂ with an oxide layer of 75% Al and 25% Te", "family": "dipole layers between amorphous silica and largely crystalline hafnia", "design": {"dopant": "Al", "codopant": "Te", "share": 25}, "added_cations_1e14_per_cm2": {"Al": 5.44, "Te": 1.81}, "method": "Learned potentials made this structure. NEP89 quenched the two films, and PET-MAD relaxed them, and then, with every mass set to 25 u, melted the middle of the stack at 5000 K, held it at 3200 K for 4.5 ps, cooled it to 1400 K in 9 ps and then to 100 K, and relaxed it. r²SCAN at 500 eV (PAW, Γ point, dipole correction) then relaxed it for up to 12 steps, towards 0.12 eV/Å. Atoms tagged 0 stayed where the potentials put them, and those tagged 2 moved as one body. The undoped stacks' and crystalline oxides' values were calculated beforehand in the DFT code, with the same PAW files. A threshold shift is the vacuum step of a blank, which is the same stack with a layer of HfO₂, less this stack's.", "check_against_measurements": "This method missed its check: for six elements, differences between mean shifts were 0.32 V off, where 0.25 was allowed and predicting no change gives 0.44. That supports a large change's direction, and not its size. The other quantities are unchecked. Measured with Al alone, in other stacks: +40 mV for each 10¹⁴/cm² (Suarez-Segovia et al., IEEE Electron Device Letters), and +0.12 V for 0.56 nm of its oxide (Zheng et al., IEEE Transactions on Electron Devices, 2022). No measured shift was compared for Te.", "limits": "There is no silicon channel, gate metal or fixed charge, and the layer was put at the interface by hand. The potentials have no explicit long-range electrostatics. PET-MAD's energies favour large dipoles more than r²SCAN's do, so it probably exaggerates differences between layers. The slab's free faces can set its gap. The melt's height is fixed by an assumed volume for each oxide, which the added thickness mostly repeats.", "note": "This is one small glass. Its step scatters from glass to glass by 0.6 to 1.2 V, depending on the layer, so only the mean of many is a prediction. A state's shares are as the DFT code divides it among the atoms, and another division would give other shares.", "zero_of_the_shifts": "The blank only adds HfO₂ to HfO₂, which should shift nothing, yet its vacuum step lies 0.26 ± 0.05 V from that of the stack with no layer, for an unknown cause. So the zero of these shifts is unsure by about that much, and those from the blank were mostly more negative than the measured ones. This layer's mean shift is negative from the blank and positive from the stack with no layer, so the calculation doesn't show which way it moves a threshold.", "threshold_shift_of_all_cells_V": {"mean": -0.056, "standard_error": 0.079, "cells": 127, "mean_from_the_stack_with_no_layer": 0.21}, "r2SCAN": {"vacuum_step_hafnia_less_silica_eV": -1.712, "slab_gap_eV": 4.478, "highest_filled_state_shares": {"O": 0.93, "Si": 0.01, "Hf": 0.02, "Te": 0.03, "Al": 0.01}, "lowest_empty_state_shares": {"O": 0.39, "Si": 0.0, "Hf": 0.6, "Te": 0.0, "Al": 0.01}, "threshold_shift_V": 0.104, "largest_force_left_eV_per_angstrom": 0.206, "dopants": {"Al": {"effective_coordination_number": 4.03, "oxygen_bond_angstrom": 1.776, "share_of_its_oxygens_on_Si": 0.35, "share_of_its_oxygens_on_Hf": 0.55}, "Te": {"effective_coordination_number": 3.0, "oxygen_bond_angstrom": 1.888, "share_of_its_oxygens_on_Si": 0.17, "share_of_its_oxygens_on_Hf": 0.33}}, "Si_O_Si_bridges": 43, "oxygens_on_one_Si": 10, "O_O_bonds": 0}, "structure_from_the_learned_potentials": {"cell_angstrom": [10.5, 10.5, 29.0], "elements": "O O O Si O Si O Si O O O Si Si O Si O Si O O Si O O O Si Si O O O Si Si O Si O Si O Si O Si O Si O O Si O Si O O O O Si O O O O O O O O O O Si O Si O Si O O O O O Si O Hf Hf O Hf O O O O O O Hf O Hf Hf O Hf O Hf O O O O O Hf Hf Hf O O Hf O Hf O O O O Hf Hf O O O Hf O O O Hf O O Hf O O O Hf O O O O O O Hf O Hf O O O Hf O O Hf O O Hf O Te Al O O O O O Al O Te O Al O O O Al O Al O O Al", "tags": "111010011010001111101001000000111001010101100100101101010011110010001110222112122122121111221112111212121121212122121122212221212111212212121221111111111111111111111", "positions_angstrom": [[2.666, 5.948, 10.072], [4.99, 2.689, 13.506], [4.788, 0.276, 9.898], [3.048, 6.274, 8.545], [5.762, 5.591, 9.878], [3.704, 4.766, 6.079], [3.866, 1.414, 7.59], [3.62, 0.16, 10.976], [8.66, 8.796, 13.867], [5.513, 8.206, 5.465], [5.673, 3.174, 10.959], [8.765, 9.824, 6.397], [5.03, 0.634, 8.407], [2.208, 0.648, 5.641], [9.994, 8.229, 14.593], [4.197, 9.473, 11.889], [5.602, 7.063, 9.148], [6.992, 9.622, 11.86], [8.412, 1.496, 9.942], [8.962, 6.721, 6.589], [1.164, 5.274, 12.131], [8.94, 5.704, 7.868], [10.147, 10.12, 5.553], [2.373, 4.836, 11.204], [7.987, 1.631, 8.384], [7.657, 6.452, 5.618], [0.04, 3.918, 9.025], [5.44, 9.821, 7.515], [5.764, 9.775, 5.908], [8.961, 4.293, 8.665], [1.922, 7.523, 16.284], [5.657, 8.732, 11.83], [1.167, 1.606, 8.736], [3.611, 1.467, 5.989], [2.461, 5.691, 5.476], [4.681, 7.937, 14.587], [8.666, 0.412, 7.587], [9.593, 0.83, 10.816], [1.766, 6.825, 7.723], [1.129, 0.022, 9.096], [6.324, 6.992, 7.662], [8.013, 4.329, 9.973], [4.436, 2.933, 12.047], [6.371, 1.542, 8.457], [6.106, 6.777, 6.057], [9.192, 0.309, 12.253], [8.414, 3.063, 7.735], [5.112, 5.533, 5.653], [2.307, 10.199, 10.158], [1.471, 6.856, 6.114], [5.962, 8.01, 10.393], [10.283, 10.169, 9.924], [4.819, 0.511, 5.313], [3.658, 4.361, 12.075], [8.879, 8.308, 6.993], [3.526, 1.608, 11.694], [3.632, 4.993, 7.7], [3.628, 3.132, 5.667], [0.787, 9.124, 14.247], [0.116, 2.086, 11.067], [8.003, 10.025, 13.045], [7.146, 4.817, 12.312], [1.202, 9.896, 6.059], [1.726, 8.403, 5.58], [6.591, 4.51, 10.748], [1.096, 9.805, 7.664], [4.09, 7.516, 8.743], [7.354, 10.024, 5.581], [3.68, 9.198, 14.826], [2.184, 3.487, 10.309], [0.87, 2.786, 9.795], [10.402, 6.494, 5.847], [4.152, 9.39, 23.253], [9.409, 9.385, 23.265], [5.299, 0.637, 23.687], [3.343, 9.43, 19.556], [1.718, 4.118, 20.048], [0.372, 2.385, 21.869], [1.137, 0.442, 16.215], [5.624, 5.889, 21.868], [5.295, 4.14, 23.682], [4.281, 7.616, 19.612], [4.148, 5.886, 23.253], [8.155, 2.385, 21.682], [5.938, 0.704, 17.919], [1.49, 0.637, 22.151], [9.347, 4.299, 19.339], [2.967, 5.662, 15.938], [1.947, 2.285, 18.137], [8.086, 5.929, 19.544], [0.375, 9.386, 21.87], [8.15, 5.888, 21.682], [1.814, 0.572, 20.034], [9.498, 6.859, 18.574], [4.132, 5.994, 17.728], [1.485, 7.636, 22.147], [5.51, 4.18, 18.044], [3.319, 2.297, 19.621], [5.84, 1.4, 16.005], [2.859, 0.642, 23.626], [0.531, 3.787, 18.397], [0.052, 7.631, 23.68], [3.011, 5.891, 19.514], [5.294, 7.637, 23.684], [10.196, 6.689, 14.301], [4.679, 2.265, 18.129], [8.113, 0.637, 23.644], [5.574, 7.67, 17.875], [4.149, 2.386, 23.255], [4.407, 0.59, 19.909], [2.898, 5.883, 21.664], [9.63, 9.614, 18.744], [1.486, 4.135, 22.148], [2.904, 9.398, 21.665], [6.904, 4.166, 20.076], [5.63, 9.39, 21.874], [8.165, 2.562, 19.543], [9.98, 1.932, 19.013], [2.855, 4.138, 23.621], [9.407, 2.382, 23.265], [0.37, 5.884, 21.865], [7.21, 7.732, 20.129], [8.109, 7.637, 23.639], [6.74, 4.137, 22.164], [0.052, 4.134, 23.683], [4.678, 9.577, 17.906], [2.902, 2.384, 21.664], [1.868, 9.353, 18.102], [2.856, 7.639, 23.616], [7.26, 0.573, 19.8], [0.75, 0.56, 18.318], [0.029, 3.086, 16.547], [9.404, 5.883, 23.264], [4.676, 4.12, 16.117], [8.109, 4.136, 23.638], [8.159, 9.394, 21.683], [0.708, 7.591, 17.989], [0.056, 0.634, 23.685], [1.641, 7.491, 19.882], [6.744, 0.638, 22.168], [6.723, 5.907, 18.062], [5.629, 2.387, 21.875], [6.739, 7.638, 22.165], [1.536, 5.591, 17.918], [8.105, 3.288, 13.096], [7.62, 1.341, 15.42], [8.034, 0.502, 16.894], [7.201, 8.971, 18.06], [3.792, 6.577, 14.476], [4.22, 4.213, 19.623], [1.641, 4.67, 14.924], [8.005, 9.349, 19.757], [9.356, 1.468, 14.746], [0.585, 2.01, 15.119], [7.092, 2.795, 17.92], [8.656, 9.422, 17.205], [9.665, 4.068, 13.696], [5.6, 7.919, 13.231], [9.754, 8.444, 16.272], [0.489, 5.282, 13.727], [7.265, 3.168, 14.848], [5.423, 2.877, 15.127], [7.173, 0.477, 13.995], [5.609, 7.76, 15.921], [2.064, 9.115, 15.41]]}, "structure_after_r2SCAN": {"cell_angstrom": [10.5, 10.5, 29.0], "elements": "O O O Si O Si O Si O O O Si Si O Si O Si O O Si O O O Si Si O O O Si Si O Si O Si O Si O Si O Si O O Si O Si O O O O Si O O O O O O O O O O Si O Si O Si O O O O O Si O Hf Hf O Hf O O O O O O Hf O Hf Hf O Hf O Hf O O O O O Hf Hf Hf O O Hf O Hf O O O O Hf Hf O O O Hf O O O Hf O O Hf O O O Hf O O O O O O Hf O Hf O O O Hf O O Hf O O Hf O Te Al O O O O O Al O Te O Al O O O Al O Al O O Al", "tags": "111010011010001111101001000000111001010101100100101101010011110010001110222112122122121111221112111212121121212122121122212221212111212212121221111111111111111111111", "positions_angstrom": [[2.655, 5.978, 10.075], [4.809, 2.692, 13.571], [4.83, 0.245, 9.894], [3.048, 6.274, 8.545], [5.75, 5.612, 9.892], [3.704, 4.766, 6.079], [3.866, 1.414, 7.59], [3.674, 0.124, 10.978], [8.831, 9.081, 14.04], [5.513, 8.206, 5.465], [5.707, 3.183, 11.028], [8.765, 9.824, 6.397], [5.03, 0.634, 8.407], [2.208, 0.648, 5.641], [10.2, 8.512, 14.688], [4.314, 9.452, 11.892], [5.61, 7.074, 9.139], [7.115, 9.608, 11.93], [8.432, 1.507, 9.939], [8.962, 6.721, 6.589], [1.176, 5.261, 12.128], [8.94, 5.704, 7.868], [10.147, 10.12, 5.553], [2.382, 4.843, 11.183], [7.987, 1.631, 8.384], [7.657, 6.452, 5.618], [0.04, 3.918, 9.025], [5.44, 9.821, 7.515], [5.764, 9.775, 5.908], [8.961, 4.293, 8.665], [2.145, 7.566, 16.298], [5.782, 8.72, 11.796], [1.222, 1.595, 8.746], [3.611, 1.467, 5.989], [2.461, 5.691, 5.476], [4.983, 7.865, 14.542], [8.666, 0.412, 7.587], [9.631, 0.89, 10.818], [1.766, 6.825, 7.723], [1.168, 0.01, 9.108], [6.324, 6.992, 7.662], [8.009, 4.333, 9.977], [4.423, 2.935, 12.054], [6.371, 1.542, 8.457], [6.106, 6.777, 6.057], [9.247, 0.44, 12.288], [8.414, 3.063, 7.735], [5.112, 5.533, 5.653], [2.359, 10.152, 10.157], [1.471, 6.856, 6.114], [6.054, 8.063, 10.33], [10.328, 10.202, 9.967], [4.819, 0.511, 5.313], [3.666, 4.376, 12.049], [8.879, 8.308, 6.993], [3.56, 1.589, 11.652], [3.632, 4.993, 7.7], [3.628, 3.132, 5.667], [1.012, 9.443, 14.429], [0.156, 2.139, 11.052], [8.074, 10.17, 13.095], [7.117, 4.929, 12.303], [1.202, 9.896, 6.059], [1.726, 8.403, 5.58], [6.592, 4.539, 10.763], [1.096, 9.805, 7.664], [4.09, 7.516, 8.743], [7.354, 10.024, 5.581], [4.024, 9.175, 14.692], [2.224, 3.511, 10.261], [0.908, 2.801, 9.767], [10.402, 6.494, 5.847], [4.364, 9.548, 23.303], [9.621, 9.544, 23.316], [5.511, 0.796, 23.737], [3.491, 9.565, 19.548], [1.914, 4.273, 20.112], [0.584, 2.544, 21.919], [0.498, 0.888, 16.477], [5.836, 6.047, 21.918], [5.507, 4.298, 23.733], [4.481, 7.773, 19.63], [4.36, 6.045, 23.303], [8.367, 2.544, 21.732], [5.998, 0.875, 17.957], [1.702, 0.796, 22.201], [9.48, 4.438, 19.531], [3.101, 5.657, 15.995], [2.002, 2.471, 18.158], [8.257, 6.087, 19.588], [0.587, 9.545, 21.92], [8.362, 6.047, 21.732], [2.012, 0.751, 20.098], [9.748, 6.94, 18.642], [4.318, 6.14, 17.753], [1.696, 7.794, 22.197], [5.657, 4.331, 18.092], [3.414, 2.463, 19.632], [5.849, 1.572, 16.034], [3.07, 0.8, 23.676], [0.632, 3.995, 18.523], [0.264, 7.79, 23.731], [3.22, 6.061, 19.559], [5.506, 7.796, 23.734], [10.524, 7.04, 14.215], [4.744, 2.455, 18.134], [8.325, 0.796, 23.694], [5.756, 7.799, 17.846], [4.361, 2.545, 23.305], [4.574, 0.737, 19.831], [3.11, 6.042, 21.714], [9.72, 9.798, 18.815], [1.698, 4.294, 22.198], [3.115, 9.556, 21.716], [7.042, 4.332, 20.116], [5.842, 9.548, 21.924], [8.276, 2.712, 19.609], [10.092, 2.123, 19.105], [3.067, 4.297, 23.672], [9.618, 2.541, 23.315], [0.582, 6.042, 21.915], [7.408, 7.881, 20.19], [8.321, 7.796, 23.689], [6.952, 4.296, 22.214], [0.264, 4.292, 23.733], [4.815, 9.674, 17.868], [3.114, 2.543, 21.715], [1.989, 9.54, 18.098], [3.068, 7.798, 23.666], [7.391, 0.71, 19.853], [0.801, 0.695, 18.449], [-0.099, 3.622, 16.676], [9.616, 6.042, 23.314], [4.703, 4.226, 16.163], [8.32, 4.295, 23.688], [8.37, 9.553, 21.733], [0.907, 7.73, 17.992], [0.268, 0.793, 23.736], [1.86, 7.686, 19.9], [6.956, 0.797, 22.218], [6.902, 6.038, 18.105], [5.841, 2.546, 21.925], [6.951, 7.797, 22.215], [1.749, 5.734, 17.98], [8.178, 3.515, 13.153], [7.589, 1.52, 15.42], [8.024, 0.611, 16.849], [7.387, 9.05, 18.098], [3.961, 6.594, 14.546], [4.39, 4.372, 19.668], [1.68, 4.847, 14.941], [8.141, 9.502, 19.797], [9.248, 1.994, 14.732], [0.45, 2.411, 15.365], [7.187, 2.901, 17.979], [8.8, 9.615, 17.227], [9.542, 4.541, 13.818], [5.784, 7.787, 13.129], [9.947, 8.589, 16.362], [0.552, 5.486, 13.726], [7.161, 3.37, 14.786], [5.39, 3.003, 15.114], [7.204, 0.648, 13.978], [5.9, 7.774, 15.879], [2.436, 8.835, 15.145]]}, "run_times": ["melt and quench of 2 cells with the learned potential PET-MAD, 64 runs (165 atoms): 1,908 to 4,987 s each on 4 vCPUs (AMD EPYC, Intel Xeon).", "r²SCAN relaxation, 128 runs (165 atoms): 108 to 736 s each on 16 vCPUs (AMD EPYC, Intel Xeon).", "HSE06 single point, 4 runs (165 atoms): 373 to 729 s each on 16 vCPUs (AMD EPYC, Intel Xeon)."]}